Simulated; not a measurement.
{"formula": "YHfRh2", "space_group": "P4/mmm", "property": "plasma frequency and Fermi velocity", "method": {"name": "r²SCAN", "program": "The DFT code and BoltzTraP2 26.3.1", "known_error": "In our tests on 28 metals, its plasma frequencies missed the measured ones by 13% in the median and were mostly too high, most of all in the magnets Fe and FeSn, at 1.7 and 2.6 times the measured."}, "notes": ["BoltzTraP2 interpolated the bands from 1575 irreducible k-points. The sums over the Fermi surface are at 300 K, without spin–orbit coupling. The plasma frequency is Drude's, unscreened. All electrons are taken to have one mean free path λ, which isn't calculated. Correlations that make electrons heavier are left out."], "structure": {"cell": {"a": 3.266, "c": 6.991}, "sites": [["Y", "1a", 0, 0, 0], ["Hf", "1b", 0, 0, 0.5], ["Rh", "2h", 0.5, 0.5, 0.2795]], "relaxed_in": "r²SCAN", "starting_structure": "a calculated one from the Alexandria database"}, "values": {"plasma_frequency_eV": 5.18, "rms_fermi_velocity_1e5_m_per_s": 5.42, "resistivity_times_mean_free_path_1e-16_ohm_m2": 10.5, "lowest_plasma_frequency_eV": 4.88, "highest_plasma_frequency_eV": 5.75, "resistivity_times_mean_free_path_along_best_axis_1e-16_ohm_m2": 9.36, "resistivity_times_mean_free_path_along_worst_axis_1e-16_ohm_m2": 11.2}, "ground_state": {"method": "r²SCAN", "program": "dft", "energy_above_hull_meV_per_atom": 4, "magnetic_order": "none"}, "notes_on_the_results": {"notes": ["The plasma frequency is 4.88 eV in the ab plane and 5.75 along c, with a root mean square of 5.18. On their own k-mesh, these sums have 0.65 states per eV and atom at the Fermi level.", "The resistivity times λ is 11.2 × 10⁻¹⁶ Ω m² in the ab plane and 9.36 along c, with a harmonic mean of 10.5."]}, "run_times": {"this_property": ["r²SCAN single point with band energies, 6 runs (4 atoms, 576 k-points): from 8 s (bands at 105 k-points) to 19 s (bands at 600 k-points) on 4 vCPUs (AMD EPYC), summing to 89 s.", "r²SCAN single point with band energies (4 atoms, 576 k-points, bands at 1,575 k-points): 15 s on 16 vCPUs (AMD EPYC).", "BoltzTraP2, band interpolation and Boltzmann transport, 4 runs (4 atoms): from 10 s (5 bands, 252 irreducible k-points) to 25 s (6 bands, 1,575 irreducible k-points) on 4 vCPUs (AMD EPYC), summing to 63 s.", "Together these used 14 vCPU-minutes."]}}